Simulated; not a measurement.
{"formula": "MgSnAsP", "space_group": "I2_12_12_1", "property": "point defect", "of": {"defect": "Li on Mg's site"}, "method": {"name": "HSE06 supercell at one k-point, with the atoms held where r²SCAN+rVV10 left them after a search in PBEsol, and corrected for its size", "program": "VASP 6.6.1, with our DFT code for the band gap and the permittivities, and pydefect 0.10.1 for the correction", "known_error": "Only two deep acceptors' levels were checked, which were 0.06 and 0.13 eV deeper than measured."}, "notes": ["Charges from +1 to −1 were calculated, in a supercell of 48 atoms whose images lie 11.1 Å apart. There, at one mean-value k-point, away from Γ, VASP relaxed eight defect structures with PBEsol, and then, with r²SCAN+rVV10, the best at each charge that the defect held. A relaxation stops, often at its first step in the second functional, once it is predicted to gain under 4 meV more in the first or 8 meV in the second, and that gain is counted. One that runs out of steps may have up to 50 meV left. The size correction (after Kumagai and Oba) uses a static permittivity of 10.9 to 11.8 by axis.", "Only the nearest neighbours are listed, so longer bonds may be left out.", "A shallow level's depth isn't the hybrid's own, since the model takes its mass and permittivity from the study in r²SCAN.", "The remaining notes are on the crystal's structure and ground state.", "The gap in r²SCAN+rVV10 is typically 20 to 30% too narrow, by our tests."], "caution": "Some of these results are doubtful; see the notes after them.", "values": {"host_band_gap_eV": 1.71, "stable_charges": [0, -1], "transition_levels": [{"charges": "0/-1", "above_valence_band_eV": 0.04, "below_conduction_band_eV": 1.67, "kind": "shallow acceptor"}]}, "structure": {"cell": {"a": 5.934, "b": 6.011, "c": 11.674}, "sites": [["Mg", "4c", 0, 0.25, 0.1169], ["Sn", "4c", 0, 0.25, 0.6235], ["As", "4a", 0.7562, 0, 0.25], ["P", "4b", 0.25, 0.9916, 0]], "relaxed_in": "r²SCAN+rVV10", "starting_structure": "a calculated one from the Open Quantum Materials Database"}, "ground_state": {"method": "r²SCAN+rVV10", "program": "our DFT code", "energy_above_hull_meV_per_atom": 3, "magnetic_order": "none"}, "notes_on_the_results": {"notes": ["VASP then ran HSE06 on two of the defect's structures and on the perfect cell, with the atoms held. Those are the states that were stable in r²SCAN or might become so, and the hybrid hasn't tested any other charge. The valence-band top is the perfect cell's highest level, moved by r²SCAN's step from its k-point to the true top, and the gap of 1.7 eV is HSE06's by our DFT code. These values leave out spin–orbit coupling, which narrows the ground state's gap by 0.04 eV.", "As the Fermi level rises through the gap, the defect's charge goes from 0 to −1. (0/−1) is shallow: no deeper state of its hole was found, and a hydrogen-like model with a calculated band mass of 0.39 free-electron masses binds it by roughly 0.042 eV. No positive state was found to be stable in the gap.", "Counting from the valence-band top, the study from r²SCAN+rVV10's energies, in the same gap, has (0/−1) shallow, about 0.042 eV from the valence-band top by a hydrogen-like model.", "At a charge of −1, it has 2 P at 2.45 Å and 2 As at 2.51 Å, where Mg had 2 P at 2.54 Å and 2 As at 2.60 Å.", "In HSE06 some of the charge is in a band at a charge of 0, so that state is left out.", "These further numbers aren't settled. A state at a charge of 0 isn't counted, since some of the charge is in a band. If it is counted, then by HSE06's own states, at 0 and −1, (0/−1) lies 0.25 eV above the valence-band top. The energy of so spread a hole depends on the cell. At its one k-point, the perfect crystal's highest filled level lies 0.10 eV below the valence-band top, and the hole gains up to 0.10 eV by exchange with itself."]}, "run_times": {"this_property": ["Our DFT code, r²SCAN single point, 2 runs (8 atoms): 4 s (48 k-points) and 14 s (200 k-points) on 4 vCPUs.", "Our DFT code, r²SCAN single point with band energies, 3 runs (8 atoms): from 5 s (5×5×5 k-mesh, bands at 4 k-points) to 22 s (48 k-points, bands at 76 k-points) on 4 vCPUs, summing to 41 s.", "Our DFT code, HSE06 single point with band energies (8 atoms, 75 k-points, bands at 3 k-points): 69 s on 16 vCPUs (AMD EPYC).", "Our DFT code, r²SCAN DFPT Γ-point phonons, permittivity and Born charges with their ground state (8 atoms, 135 k-points, 540-point k-mesh for the density and further k-points of its own for the field's response): 82 s on 16 vCPUs (AMD EPYC).", "pydefect, finite-size charge corrections, 8 runs: 2 to 3 s each on 4 vCPUs, summing to 17 s.", "Its runs, timed or not, include those on the perfect crystal, and the semilocal search for the defect's structures."]}}